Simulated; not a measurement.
{"formula": "La2Mg3Ga2", "space_group": "C2/m", "property": "plasma frequency and Fermi velocity", "method": {"name": "r²SCAN", "program": "The DFT code and BoltzTraP2 26.3.1", "known_error": "In our tests on 28 metals, its plasma frequencies missed the measured ones by 13% in the median and were mostly too high, most of all in the magnets Fe and FeSn, at 1.7 and 2.6 times the measured."}, "notes": ["BoltzTraP2 interpolated the bands from 930 irreducible k-points. The sums over the Fermi surface are at 300 K, without spin–orbit coupling. The plasma frequency is Drude's, unscreened. All electrons are taken to have one mean free path λ, which isn't calculated. Correlations that make electrons heavier are left out."], "structure": {"cell": {"a": 11.015, "b": 4.598, "c": 7.202, "beta": 101.61}, "sites": [["La", "4i", 0.3822, 0, 0.6261], ["Mg", "2a", 0, 0, 0], ["Mg", "4i", 0.3109, 0, 0.1215], ["Ga", "4i", 0.0993, 0, 0.6767]], "relaxed_in": "r²SCAN", "starting_structure": "a calculated one from the Alexandria database"}, "values": {"plasma_frequency_eV": 3.33, "rms_fermi_velocity_1e5_m_per_s": 4.57, "resistivity_times_mean_free_path_1e-16_ohm_m2": 22.4, "lowest_plasma_frequency_eV": 2.46, "highest_plasma_frequency_eV": 4.14, "resistivity_times_mean_free_path_along_best_axis_1e-16_ohm_m2": 17.1, "resistivity_times_mean_free_path_along_worst_axis_1e-16_ohm_m2": 32.4}, "ground_state": {"method": "r²SCAN", "program": "dft", "energy_above_hull_meV_per_atom": 83, "magnetic_order": "none"}, "notes_on_the_results": {"notes": ["The plasma frequency is 4.14 eV at 5° from [101], 3.18 along b and 2.46 at 19° from [10−1], with a root mean square of 3.33. On their own k-mesh, these sums have 0.52 states per eV and atom at the Fermi level.", "The resistivity times λ is 17.1 × 10⁻¹⁶ Ω m² along [101], 22.5 along b and 32.4 at 24° from [10−1], with a harmonic mean of 22.4."]}, "run_times": {"this_property": ["r²SCAN single point with band energies, 5 runs (7 atoms, 288 k-points): from 8 s (bands at 134 k-points) to 19 s (bands at 930 k-points) on 16 vCPUs (AMD EPYC), summing to 65 s.", "BoltzTraP2, band interpolation and Boltzmann transport, 3 runs (7 atoms, 5 bands): from 4 s (134 irreducible k-points) to 9 s (930 irreducible k-points) on 4 vCPUs (AMD EPYC), summing to 19 s.", "Together these used 19 vCPU-minutes."]}}